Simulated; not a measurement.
{"formula": "Fe2Si", "space_group": "P-62m", "property": "orbital make-up of the electronic states", "method": {"name": "r²SCAN, with Löwdin's projections of the states", "program": "our DFT code", "known_error": "In our tests on 61 crystals, our DFT code and VASP agreed within 0.05 eV on a centre and 1 point on a share nine times in ten, but another choice of orbitals often changes a share by 10 to 60% of itself, and typically moves a centre by 0.1 eV, or by 0.3 for an early metal's d and 0.7 for a metal's p."}, "notes": ["Our DFT code projects the states on free atoms' orbitals, made orthogonal by Löwdin's method, and our own script averages over energy, so counts and shares are approximate.", "A shell's centre is the mean energy of the middle 80% of its filled states, over all its element's atoms, and its marks are the means around their 10% and 90% points. Its count includes its share of the bonds, so a formally empty shell has one too.", "Energies are from the Fermi level, and states are counted down to −12 eV, or −17 for Si 3p. A shell may have gaps between its marks, so its centre is a mean and needn't be a level. Weight in a distant band can pull a mark far out, and the centre too.", "Densities of states are of both spins, and are converged to about 5%, except beside narrow peaks and in dips. Those at the Fermi level are averaged over about 0.1 eV, so beside a steep edge they take in its tail.", "The rest of the states lies in shells that aren't named, such as most elements' outer s, or in no orbital, as between the atoms. Most metals' empty p shells aren't projected on, so their neighbours' counts and shares take in part of that weight.", "The remaining notes are on the crystal's structure and ground state.", "r²SCAN puts the magnetic metals Cr, Fe and Co too low in energy beside many of their compounds, so one that has been made can seem unstable, most of all where that element is among its competing phases.", "r²SCAN can give a metal moments that are too large, or that the real one lacks, and can choose the wrong order."], "structure": {"cell": {"a": 6.334, "c": 2.987}, "sites": [["Fe", "3f", 0.3918, 0, 0], ["Fe", "3g", 0.732, 0, 0.5], ["Si", "1a", 0, 0, 0], ["Si", "2d", "1/3", "2/3", 0.5]], "relaxed_in": "r²SCAN", "starting_structure": "a calculated one from the Open Quantum Materials Database"}, "values": {"filled_shells": {"Fe 3d": {"electrons_per_atom": 6.9, "centre_eV": -2.89, "lower_mark_eV": -5.2, "upper_mark_eV": -1.0}, "Si 3p": {"electrons_per_atom": 3.1, "centre_eV": -4.78, "lower_mark_eV": -7.6, "upper_mark_eV": -1.9}}, "states_at_the_fermi_level_per_eV_per_atom": 0.42, "mean_states_per_eV_per_atom_in_ranges_from_the_fermi_level": {"−1.5 to 0 eV": 0.61, "−0.3 to 0 eV": 0.36, "0 to 0.3 eV": 0.43, "0 to 1.5 eV": 0.85}, "shares_at_the_fermi_level_percent": {"Fe 3d": 87, "Si 3p": 7, "the rest": 5}, "states_at_the_fermi_level_per_eV_per_atom_of_its_element": {"Fe 3d": 0.55, "Si 3p": 0.095}}, "ground_state": {"method": "r²SCAN", "program": "our DFT code", "energy_above_hull_meV_per_atom": 14, "magnetic_order": "ferromagnetic"}, "notes_on_the_results": {"notes": ["Within 1.5 eV of the Fermi level the density of states, per eV and atom and averaged over about 0.1 eV, is highest (1.26) at +1.15 eV. Within 1.5 eV of the Fermi level it is lowest (0.29) at −0.15 eV."]}, "run_times": {"this_property": ["Our DFT code, r²SCAN single point with density of states (9 atoms, 588 k-points, 3,168-point k-mesh for the density of states, spin-polarised): 47 s on 16 vCPUs (AMD EPYC)."]}}